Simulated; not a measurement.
{"formula": "Ba6RhPdAg2", "space_group": "P2_1/c", "property": "Bader charges", "method": {"name": "r²SCAN, with Bader's analysis of the density", "program": "our DFT code", "known_error": "In our tests on over 100 crystals, our DFT code's and VASP's mean charges of an element differed by 0.01 e in the median, and by about 0.3 e at most, in perchlorates, where our DFT code's match a calculation with all the electrons."}, "notes": ["A Bader charge is not an oxidation state: in a salt it's usually smaller, and in an alloy it also counts how the atoms share the space.", "Our own script averages the atoms' charges, and gives any maximum of the density on a bond between two like atoms of a non-metal or metalloid to those atoms.", "Electrons between the atoms, as in an electride, count as an atom's unless the density has a maximum there."], "structure": {"cell": {"a": 7.86, "b": 8.734, "c": 13.97, "beta": 123.37}, "sites": [["Ba", "4e", 0.1177, 0.0388, 0.2456], ["Ba", "4e", 0.2325, 0.6914, 0.0616], ["Ba", "4e", 0.3773, 0.1791, 0.059], ["Rh", "2a", 0, 0, 0], ["Pd", "2d", 0.5, 0, 0.5], ["Ag", "4e", 0.2986, 0.1027, 0.7515]], "relaxed_in": "r²SCAN", "starting_structure": "a calculated one from the Alexandria database"}, "values": {"mean_charges_e": {"Ba": 1.02, "Rh": -1.81, "Pd": -1.57, "Ag": -1.36}, "mean_basin_volumes_Å3": {"Ba": 36.1, "Rh": 40.7, "Pd": 42.0, "Ag": 50.5}}, "ground_state": {"method": "r²SCAN", "program": "our DFT code", "energy_above_hull_meV_per_atom": 29, "magnetic_order": "none"}, "run_times": {"this_property": ["Our DFT code, r²SCAN single point with Bader charges (20 atoms, 120 k-points): 46 s on 16 vCPUs (AMD EPYC)."]}}